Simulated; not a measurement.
{"formula": "MgNiO2", "space_group": "I4_1/amd", "property": "refractive index and optical absorption", "method": {"name": "r²SCAN+U by independent particles, moved to HSE06's gap, without excitons, local fields, phonons or spin–orbit coupling", "program": "dft", "known_error": "We have no test on magnets, and in our tests on 54 other crystals with direct gaps over 1.2 eV, it missed the refractive index measured below the gap by 3% on average."}, "notes": ["In a magnet one shift for all transitions is crude, and those within an ion's own shell, which colour many such crystals, are missing.", "The onsets share the error of HSE06's gap. In our tests on 44 magnetic insulators of 3d metals, HSE06 missed the measured gap, mostly an edge of absorption, by 0.7 eV on average, and was usually too wide.", "The remaining notes are on the crystal's structure and ground state.", "In our tests on oxides of divalent Mn or Ni, the gap in r²SCAN with a U was mostly too narrow, by up to 1.8 eV.", "r²SCAN+U can choose the wrong magnetic order, or give one to a crystal that really has none."], "caution": "Some of these results are doubtful; see the notes after them.", "structure": {"origin_choice": 2, "cell": {"a": 4.191, "c": 8.371}, "sites": [["Mg", "4a", 0, 0.75, 0.125], ["Ni", "4b", 0, 0.25, 0.375], ["O", "8e", 0, 0.25, 0.1244]], "relaxed_in": "r²SCAN+U (U = 2.4 eV on Ni)", "starting_structure": "a calculated one from the Alexandria database"}, "values": {"refractive_index_at_long_wavelengths": 1.93, "electronic_permittivity": 3.72, "refractive_index_at_589_nm": 1.97, "refractive_index_at_589_nm_by_polarisation": {"across c": 1.99, "along c": 1.92}, "birefringence_at_long_wavelengths": 0.065, "birefringence_at_589_nm": 0.078, "abbe_number": 34, "onset_of_direct_absorption_at_1_per_μm_eV": 5.26, "onset_above_band_gap_eV": 0.26, "onset_of_direct_absorption_at_10_per_μm_eV": 5.42, "direct_absorption_at_589_nm_per_μm": 0, "efficiency_of_an_ideal_solar_cell_0.5_μm_thick_by_direct_absorption_percent": 0.0}, "ground_state": {"method": "r²SCAN+U", "program": "dft", "energy_above_hull_meV_per_atom": 0, "magnetic_order": "antiferromagnetic"}, "notes_on_the_results": {"notes": ["Every transition is moved up by 1.20 eV, which makes the least direct gap 5.25 eV, as in HSE06. The band gap in HSE06 is 5.00 eV, and without phonons nothing is absorbed between the two.", "The transition across r²SCAN+U's least direct gap is forbidden or nearly so: its Kane energy 2|p|²/m is under 0.01 eV. The first transition at that point whose mean Kane energy is 1 eV or more lies 1.36 eV higher.", "Some polarisation reaches 1 per μm at 5.25 eV, and at 5.45 eV all of them do, a spread of 0.20 eV. By axis, it is first reached at 5.25 eV across c and 5.45 eV along c.", "Up to 12 eV, the mean ε₂, smoothed, has peaks of 5.6 at 5.7 eV and 2.6 at 7.6 eV.", "The order of its spins splits polarisations that the given structure makes alike, so the spread of the onsets is unsure, and the birefringence may owe something to that order."]}, "run_times": {"this_property": ["HSE06 single point with band energies (16 atoms, 40 k-points, bands at 8 k-points, spin-polarised): 27 s on 16 vCPUs (AMD EPYC).", "r²SCAN+U single point with independent-particle optics, 2 runs (16 atoms, 300 k-points, spin-polarised): 43 s (1 k-point for the optics, 45 empty bands) and 9.8 min (58 empty bands) on 16 vCPUs (AMD EPYC).", "Together these used 2.9 vCPU-hours."]}}